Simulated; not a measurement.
{"formula": "CaYBiSe4", "space_group": "P2/m", "property": "band gap under pressure", "method": {"name": "r²SCAN+rVV10, from cells of slightly less and more volume with the shape and atoms relaxed, at 0 K", "program": "dft", "known_error": "In our tests of r²SCAN on nine mostly stiff crystals without moments, the gap's dE/d ln V was on average 1.0 eV from the measured one and its dE/dP 7 meV per GPa, though a soft crystal's error per GPa can be many times that."}, "notes": ["The slopes leave out spin–orbit coupling, which can change them."], "caution": "The crystal's structure or ground state is in some doubt; see the notes after the results.", "structure": {"cell": {"a": 7.087, "b": 4.145, "c": 7.121, "beta": 108.45}, "sites": [["Ca", "1a", 0, 0, 0], ["Y", "1g", 0.5, 0, 0.5], ["Bi", "1f", 0, 0.5, 0.5], ["Se", "2m", 0.2541, 0, 0.7457], ["Se", "2n", 0.262, 0.5, 0.2529]], "relaxed_in": "r²SCAN+rVV10", "starting_structure": "a calculated one, made by putting other elements into a structure from the Materials Project or the Crystallography Open Database and relaxing it with the learned potential PET-OMat"}, "values": {"gap_slope_with_pressure_meV_per_GPa": -68.2, "gap_slope_with_log_volume_eV": 3.03, "least_direct_gap_slope_with_log_volume_eV": 2.26, "hydrostatic_bulk_modulus_GPa": 44.4}, "ground_state": {"method": "r²SCAN+rVV10", "program": "dft", "energy_above_hull_meV_per_atom": 26, "band_gap_eV": 1.29, "band_gap_with_spin_orbit_eV": 1.25, "magnetic_order": "none"}, "notes_on_the_results": {"notes": ["With 2% less and more volume (steps of 0.02 in ln V), and the shape and atoms relaxed, the pressure changes by +0.93 and −0.85 GPa, which is a bulk modulus of 44.4 GPa. Each 1% of volume changes a by 0.25%, b by 0.28% and c by 0.43%, and the angles too.", "The r²SCAN+rVV10 gap changes by −62 meV when squeezed and by +59 meV when stretched, so dE/d ln V is 3.03 eV and dE/dP is −68.2 meV per GPa.", "The least direct gap changes by −46 meV when squeezed and by +44 meV when stretched, so its dE/d ln V is 2.26 eV and its dE/dP is −50.9 meV per GPa.", "The remaining notes are on the crystal's structure and ground state.", "Spin–orbit coupling narrows the gap in r²SCAN+rVV10 little, if at all. In our tests on such compounds of Pb, Bi or Po, that gap was typically 20 to 30% narrower than HSE06's, which may itself be too wide."]}, "run_times": {"this_property": ["r²SCAN+rVV10 relaxation in a fixed cell, 7 runs (7 atoms, 210 k-points): from 9 s (1 step) to 17 s (4 steps) on 16 vCPUs (AMD EPYC), summing to 1.7 min.", "r²SCAN+rVV10 single point with band energies, 3 runs (7 atoms, bands at 56 k-points): from 15 s to 16 s (both of those: 54 k-points) on 4 vCPUs (AMD EPYC), summing to 46 s.", "Together these used 30 vCPU-minutes."]}}